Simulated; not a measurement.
{"formula": "DyCoSn", "space_group": "Pnma", "property": "magnetic ground state among collinear orders", "method": {"name": "r²SCAN", "program": "our DFT code", "known_error": "On metals of V to Ni other than oxides and halides in our tests, it told rightly whether a magnet has a net moment or is an antiferromagnet in 82 of 96, made strong magnets' net moments 14% too large on average, and gave moments to 13 of 22 that have no magnetic order. Its competing phases and elements may have used one too. Put on one zero, their energies agreed within 0.13 meV per atom in nine of ten, but about one magnetic run in fifty ended in another state."}, "notes": ["The moments are spins alone, and a site's is that within a sphere whose radius is about 0.4 of its atom's shortest bond.", "The values with spin–orbit coupling rest on a further run, with no atom moved and the spins started along c. All the others leave it out. That run, and the one without it on the same k-points, are VASP's in r²SCAN, since our DFT code can't add it with our PAW files that hold 4f electrons in the core. VASP's hold them there too.", "Dy is calculated as trivalent, with its 4f electrons held in the core, so their moment and levels are left out. Its PAW file is pslibrary's, regenerated with an added f projector that was set by agreement with VASP.", "r²SCAN puts the magnetic metals Cr, Fe and Co too low in energy beside many of their compounds, so one that has been made can seem unstable, most of all where that element is among its competing phases.", "The ground state's values with spin–orbit coupling are our DFT code's without it, plus the changes that VASP finds in r²SCAN, since our DFT code can't add it with our PAW files that hold 4f electrons in the core.", "r²SCAN can give a metal moments that are too large, or that the real one lacks, and can choose the wrong order."], "caution": "Some of these results are doubtful; see the notes after them.", "values": {"magnetic_order_without_4f_moments": "antiferromagnetic", "kind_of_order_is_decided_in_this_method": true, "net_moment_without_4f_moments_μB_per_formula_unit": 0.0, "site_moments_without_4f_moments_μB": {"Co": [1.62, -1.62]}, "with_spin_orbit": {"sizes_of_spin_moments_without_4f_moments_μB": {"Co": 1.62}}, "without_it_on_the_same_k_points": {"sizes_of_spin_moments_without_4f_moments_μB": {"Co": 1.62}}, "list_of_orders": [{"order": "the ground state's order (spins opposed in none of the Co–Co pairs at 3.39 Å, none at 4.57 Å, all at 4.60 Å and all at 6.01 Å)", "energy_meV_per_magnetic_atom": -57}, {"order": "spins opposed in half of the Co–Co pairs at 3.39 Å, all at 4.57 Å, 2/3 at 4.60 Å and all at 6.01 Å", "energy_meV_per_magnetic_atom": -44}, {"order": "spins opposed in half of the Co–Co pairs at 3.39 Å, all at 4.57 Å, 2/3 at 4.60 Å and none at 6.01 Å", "energy_meV_per_magnetic_atom": -40}, {"order": "spins opposed in half of the Co–Co pairs at 3.39 Å, all at 4.57 Å, 1/3 at 4.60 Å and none at 6.01 Å", "energy_meV_per_magnetic_atom": -39}, {"order": "parallel spins", "energy_meV_per_magnetic_atom": 0}, {"order": "spins opposed in all of the Co–Co pairs at 3.39 Å, none at 4.57 Å, 2/3 at 4.60 Å and none at 6.01 Å", "energy_meV_per_magnetic_atom": 13.4}]}, "structure": {"cell": {"a": 7.344, "b": 4.584, "c": 7.437}, "sites": [["Dy", "4c", 0.024, 0.25, 0.2119], ["Co", "4c", 0.3429, 0.25, 0.9335], ["Sn", "4c", 0.2084, 0.25, 0.6026]], "relaxed_in": "r²SCAN", "starting_structure": "a calculated one from the Materials Project"}, "measured": ["The measured magnetic order of its Dy atoms is antiferromagnetic, in a square-modulated pattern, by neutron diffraction, on a polycrystal, at low temperature (Bazela et al., Journal of Magnetism and Magnetic Materials, 1994). The calculation holds the 4f electrons of Dy in the core, and so leaves out their moments.", "A real order can be non-collinear, or repeat over a longer distance than any of the few arrangements that are calculated."], "ground_state": {"method": "r²SCAN", "program": "our DFT code", "energy_above_hull_meV_per_atom": 51}, "notes_on_the_results": {"notes": ["By their coarse meshes of k-points, the list's energies can be several meV off.", "Learned potentials relaxed some other structures of this formula and put them higher, and DFT didn't calculate them, so one may still be lower.", "Spins are parallel out to 3.40 Å, and opposed in 3/4 of the Co–Co pairs at 4.58 Å and in none at 5.62 Å. The spins form (100) layers 1.4 to 2.3 Å apart, two up and two down.", "This is the lowest state found from 13 collinear starts. The list's distances and energies, per Co, are from rougher runs with fewer k-points, on the structure relaxed from parallel spins. With the two compared states relaxed and with the full k-points, this state lies 60 meV per Co below parallel spins. The list leaves out further states, from −37 up.", "By our own fit to the orders' energies, the couplings compete. So a non-collinear order, which this search leaves out, may be lower."]}}